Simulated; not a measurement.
{"formula": "CuScS2", "space_group": "P3m1", "property": "point defect", "of": {"defect": "interstitial Cu"}, "method": {"name": "DD-RSH-CAM supercell at one k-point, with the atoms held where r²SCAN left them after a search in PBEsol, and corrected for its size", "program": "VASP 6.6.1, with our DFT code for the band gap and the permittivities, and pydefect 0.10.1 for the correction", "known_error": "This sort of defect wasn't checked systematically, but donors' levels deeper than 0.1 eV were 0.4 eV from measured ones on average, and anion vacancies' 0.2 eV."}, "notes": ["Charges from +3 to −1 were calculated, in a supercell of 48 atoms whose images lie 9.6 Å apart. There, at one mean-value k-point, away from Γ, VASP relaxed nine defect structures with PBEsol, and then, with r²SCAN, the best at each charge that the defect held. A relaxation stops, often at its first step in the second functional, once it is predicted to gain under 4 meV more in the first or 8 meV in the second, and that gain is counted. One that runs out of steps may have up to 50 meV left. The size correction (after Kumagai and Oba) uses a static permittivity of 12 to 21 by axis.", "Where Cu has a partly filled d or f shell, its levels are less sure, since its structures and spins are r²SCAN's, and a hybrid too can misplace such a shell.", "Only its likeliest places were calculated, so a lower one may have been missed. Only the nearest neighbours are listed, so longer bonds may be left out.", "A shallow level's depth isn't the hybrid's own, since the model takes its mass and permittivity from the study in r²SCAN.", "The remaining notes are on the crystal's structure and ground state.", "r²SCAN puts Cu's and Ag's filled d levels too high, so such a compound's gap is typically 0.6 to 1.1 eV too narrow, and can close."], "caution": "Some of these results are doubtful; see the notes after them.", "structure": {"cell": {"a": 3.735, "c": 5.997}, "sites": [["Cu", "1a", 0, 0, 0], ["Sc", "1b", "1/3", "2/3", 0.3989], ["S", "1a", 0, 0, 0.6232], ["S", "1c", "2/3", "1/3", 0.1401]], "relaxed_in": "r²SCAN", "starting_structure": "a measured one from the Crystallography Open Database"}, "values": {"host_band_gap_eV": 2.27, "stable_charges": [1, 0], "transition_levels": [{"charges": "+1/0", "above_valence_band_eV": 2.24, "below_conduction_band_eV": 0.04, "kind": "shallow donor"}]}, "ground_state": {"method": "r²SCAN", "program": "our DFT code", "energy_above_hull_meV_per_atom": 0, "magnetic_order": "none"}, "notes_on_the_results": {"notes": ["VASP then ran DD-RSH-CAM on two of the defect's structures and on the perfect cell, with the atoms held. Those are the states that were stable in r²SCAN or might become so, and the hybrid hasn't tested any other charge. The valence-band top is the perfect cell's highest level, moved by r²SCAN's step from its k-point to the true top, and the gap of 2.3 eV is DD-RSH-CAM's by our DFT code. DD-RSH-CAM's share of exact exchange falls from 100% at short range to 11% at long range, which is the inverse of the crystal's electronic permittivity, and is half way between at 0.4 Å. In our tests DD-RSH-CAM gives Cu₂O its measured gap, but makes those of CuCl, CuBr and CuI 0.5 to 0.8 eV too wide.", "As the Fermi level rises through the gap, the defect's charge goes from +1 to 0. (+1/0) is shallow: no deeper state of its electron was found, and a hydrogen-like model with a calculated band mass of 0.79 free-electron masses binds it by roughly 0.035 eV. No negative state was found to be stable in the gap.", "Counting from the valence-band top, the study from r²SCAN's energies, in HSE06's gap of 1.9 eV, has (+1/0) shallow, about 0.035 eV from the conduction-band bottom by a hydrogen-like model.", "At a charge of +1, it has 4 S at 2.30 to 2.34 Å and 3 Cu at 2.65 to 2.68 Å.", "In DD-RSH-CAM some of the charge is in a band at a charge of 0, so that state is left out.", "These further numbers aren't settled. A state at a charge of 0 isn't counted, since some of the charge is in a band. If it is counted, then by DD-RSH-CAM's own states, at +1 and 0, (+1/0) lies 0.02 eV below the conduction-band bottom. The energy of so spread an electron depends on the cell. At its one k-point, the perfect crystal's lowest empty level lies 0.32 eV above the conduction-band bottom, and the electron gains up to 0.21 eV by exchange with itself."]}, "run_times": {"this_property": ["Our DFT code, r²SCAN DFPT permittivity and Born charges with their ground state (4 atoms, 243 k-points, further k-points of its own for the field's response): 18 s on 4 vCPUs (AMD EPYC).", "Our DFT code, RPA@r²SCAN dielectric matrix at one q-point with its ground state (4 atoms, 9 k-points, 650 empty bands, 150 eV screening cutoff): 8 s on 4 vCPUs (AMD EPYC).", "Our DFT code, DD-RSH-CAM single point (4 atoms, 243 k-points): 18 s on 16 vCPUs (AMD EPYC).", "Our DFT code, DD-RSH-CAM's screened stand-in single point with band energies (4 atoms, 243 k-points, bands at 2 k-points): 53 s on 16 vCPUs (AMD EPYC).", "Our DFT code, r²SCAN single point (4 atoms, 144 k-points): 5 s on 4 vCPUs (AMD EPYC).", "Our DFT code, HSE06 single point with band energies (4 atoms, 243 k-points, bands at 2 k-points): 26 s on 16 vCPUs (AMD EPYC).", "Our DFT code, r²SCAN single point with band energies (4 atoms, 288 k-points, bands at 4 k-points): 6 s on 4 vCPUs (AMD EPYC).", "Our DFT code, r²SCAN DFPT Γ-point phonons, permittivity and Born charges with their ground state (4 atoms, 243 k-points, further k-points of its own for the field's response): 38 s on 4 vCPUs (AMD EPYC).", "pydefect, finite-size charge corrections, 10 runs: 2 to 4 s each on 4 vCPUs (AMD EPYC), summing to 28 s.", "Its runs, timed or not, include those on the perfect crystal, and the semilocal search for the defect's structures."]}}